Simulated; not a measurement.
{"formula": "In2Se3", "space_group": "C2/m", "property": "lattice thermal conductivity", "of": {"temperature_K": 600}, "method": {"name": "the phonons' Boltzmann equation with three-phonon, four-phonon and isotope scattering, and wave-like tunnelling between branches, on forces from r²SCAN+rVV10", "program": "The DFT code, phono3py 4.13 and FourPhonon 1.3, with our own scripts for the force constants", "known_error": "In our tests near 300 K, some in PBEsol, crystals that were too anharmonic for this method or had imaginary modes came out at 0.3 to 4 times the measured value."}, "notes": ["An element's sites are numbered in the order in which the structure lists them.", "Wavevectors q are in the reciprocal axes of the conventional cell. After ≡ comes the shortest equivalent one."], "caution": "Some of these results are doubtful; see the notes after them.", "structure": {"cell": {"a": 6.817, "b": 11.848, "c": 6.868, "beta": 110.1}, "sites": [["In", "2a", 0, 0, 0], ["In", "2d", 0, 0.5, 0.5], ["In", "4g", 0, 0.347, 0], ["Se", "4i", 0.2486, 0, 0.7366], ["Se", "8j", 0.2447, 0.3376, 0.7663]], "relaxed_in": "r²SCAN+rVV10", "starting_structure": "a calculated one from the Alexandria database"}, "values": {"conductivity_W_per_m_K": null}, "ground_state": {"method": "r²SCAN+rVV10", "program": "dft", "energy_above_hull_meV_per_atom": 22, "magnetic_order": "none"}, "notes_on_the_results": {"notes": ["The conductivity isn't settled, since at 600 K the calculated widths of its phonons are on average 14.9% of their frequencies, and we trust this perturbation theory only up to 8%. The fitted force constants give no imaginary phonon.", "The solution itself came to 0.54 W/(m K), as a mean over directions. That and the figures below may be far off, and count as no values. In our tests, crystals that were too anharmonic mostly came out at 0.4 to 0.9 times their measured conductivities, but CuI at 4 times. The force constants were fitted to the forces in 142 randomly displaced supercells, with Born charges found by perturbation theory with r²SCAN.", "By direction, the solution came to 0.62 W/(m K) along a, 0.49 along b and 0.55 along c, and its principal values are 0.49, 0.52 and 0.62. The lowest lies along b.", "The heat capacity is 1.58 MJ/(m³ K). In displacements as large as classical thermal motion's, the cubic forces are 30% of the harmonic ones. The strongest bonds set that figure, which says little of a loosely held atom. Over all the modes, most of which carry little heat, the phonons' widths are on average 14.9% of their frequencies. Four-phonon collisions make 22% of the scattering of those that carry the heat.", "Half of the heat is carried by phonons below 31 cm⁻¹, and nine tenths below 132, in a spectrum that reaches 218. Half is carried by free paths of over 4.2 nm, in modes that hold 0.75% of the heat capacity. Half is carried by phonons that are faster than 1.8 km/s, and half by those that live longer than 2.3 ps. These medians follow whichever modes still carry the heat, so more scattering can raise them.", "By frequency, in steps of 20 cm⁻¹ from zero, the shares of the heat are 22, 39, 14, 6, 3, 4, 3, 3 and 2%, with 3% above 180. By branch, counted from the lowest at each wavevector, the first 6 carry 20, 27, 21, 4, 4 and 1%, and the other 24 together 23%.", "These are the 8 modes with the largest shares of the heat on this mesh of 810 wavevectors, each with its number of equivalent wavevectors, its frequency, speed and lifetime, and their joint share: branch 3 at q = (0, 0, 1/9), ×2, 21 cm⁻¹, 3.5 km/s, 12 ps, 4.2%; branch 2 at q = (1/9, 0, −1/9), ×2, 14 cm⁻¹, 2.0 km/s, 34 ps, 4.0%; branch 3 at q = (1/9, 0, 0), ×2, 22 cm⁻¹, 3.7 km/s, 10 ps, 3.7%; branch 3 at q = (0, 1/5, 0), ×2, 21 cm⁻¹, 3.6 km/s, 5.5 ps, 2.0%; branch 2 at q = (0, 1/5, 1/9), ×4, 18 cm⁻¹, 2.1 km/s, 8.8 ps, 1.8%; branch 2 at q = (1/9, 1/5, 0), ×4, 18 cm⁻¹, 2.1 km/s, 8.0 ps, 1.7%; branch 1 at q = (1/9, 0, −1/9), ×2, 13 cm⁻¹, 1.9 km/s, 17 ps, 1.6%; branch 1 at q = (0, 1/5, 1/9), ×4, 17 cm⁻¹, 2.0 km/s, 7.7 ps, 1.4%. The modes nearest Γ also stand for the longer waves that the mesh misses, so their shares, and those of the lowest frequencies, depend on the mesh. The four-phonon rates are sampled at random, so the lifetime and share of a mode that is scattered mostly that way can be far off.", "It would be 15% higher without four-phonon scattering, the same with one isotope of each element, and the same by relaxation times. Tunnelling between modes gives 52% of it, or 0.28 W/(m K), which is left out of the shares of the heat above. Our own correction for the longest sound waves, which phono3py's mesh samples poorly, gives 7% of the conductivity. In grains of 100 nm, whose walls scatter every phonon, it is 0.51 W/(m K), or 94% as much. That includes 0.28 W/(m K) of tunnelling, which was calculated again with the walls' scattering added to the modes' widths. Of the heat in those grains, tunnelling aside, half is carried below 35 cm⁻¹ and nine tenths below 139, and the lowest three branches carry 63%. With tunnelling, the conductivity within such a grain is 0.58 W/(m K) along a, 0.47 along b and 0.51 along c. Tunnelling isn't calculated again for the mean values without four-phonon scattering and with one isotope of each element, but is held at 0.28 W/(m K).", "By the fitted force constants, the lowest optical mode at Γ is 43 cm⁻¹, with 71% of its kinetic energy on In (44% on In1 and 26% on In3) and 29% on Se (18% on Se2 and 11% on Se1); and the lowest mode of the waves that double the cell, at the zone-boundary point q = (1, 0, 0) ≡ (0, 1, 0), is 26 cm⁻¹, with 57% of its kinetic energy on In (44% on In3) and 43% on Se (27% on Se1 and 16% on Se2). Under 40 cm⁻¹ the fit can be off by tens of cm⁻¹, and can hide a weak instability. A mode can be low because its atoms are heavy, so these shares needn't show which atom is held most loosely.", "At 600 K its phonons are strongly damped. Heat then also shifts their frequencies, which is left out, and can change the value by a third or more.", "A separate calculation of its harmonic spectrum, by frozen waves, found no imaginary mode at its own wavevectors.", "The remaining notes are on the crystal's structure and ground state.", "The crystal lies 22 meV per atom above another structure of this formula, one built by analogy with a form of In₂S₃, in space group I4_1/amd.", "Another structure of this formula, a measured one (COD 2106380) in space group P6_1, lies 17 meV per atom below the crystal.", "At its size, the gap in r²SCAN+rVV10 is typically 20 to 40% too narrow, by our tests, and can be under half the real one."]}, "run_times": {"this_property": ["Drawing of randomly displaced supercells: 1 s on 4 vCPUs (Intel Xeon).", "r²SCAN+rVV10 single point, 146 runs: from 7 s (30 atoms, 9 k-points) to 58 s (50 atoms, 2×2×2 k-mesh) on 16 vCPUs, summing to 39 min.", "r²SCAN DFPT permittivity and Born charges with their ground state (10 atoms, 180 k-points, further k-points of its own for the field's response): 2.5 min on 16 vCPUs (Intel Xeon).", "phono3py and FourPhonon, phonon Boltzmann transport with three-phonon scattering and randomly sampled four-phonon processes, after a fit of force constants to given forces (10 atoms, 810 three-phonon q-points): 5.8 min on 16 vCPUs (Intel Xeon).", "Together these used 13 vCPU-hours."]}}